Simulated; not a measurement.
{"formula": "BaCuZnP2", "space_group": "C2/m", "property": "Bader charges", "method": {"name": "r²SCAN, with Bader's analysis of the density", "program": "our DFT code", "known_error": "In our tests on over 100 crystals, our DFT code's and VASP's mean charges of an element differed by 0.01 e in the median, and by about 0.3 e at most, in perchlorates, where our DFT code's match a calculation with all the electrons."}, "notes": ["Sites are numbered by element in the order of the structure's list, and are given only where an element's atoms differ by 0.05 e or more.", "A Bader charge is not an oxidation state: in a salt it's usually smaller, and in an alloy it also counts how the atoms share the space.", "Our own script averages the atoms' charges, and gives any maximum of the density on a bond between two like atoms of a non-metal or metalloid to those atoms.", "Electrons between the atoms, as in an electride, count as an atom's unless the density has a maximum there."], "values": {"mean_charges_e": {"Ba": 1.33, "Cu": 0.28, "Zn": 0.54, "P": -1.07}, "charges_of_unlike_sites_e": {"P1": -1.27, "P2": -0.88}, "mean_basin_volumes_Å3": {"Ba": 27.9, "Cu": 13.3, "Zn": 14.5, "P": 26.6}}, "structure": {"cell": {"a": 11.908, "b": 4.012, "c": 9.14, "beta": 94.98}, "sites": [["Ba", "4i", 0.1546, 0, 0.1743], ["Cu", "4i", 0.1785, 0, 0.5642], ["Zn", "4i", 0.439, 0, 0.3083], ["P", "4i", 0.1284, 0, 0.8138], ["P", "4i", 0.3769, 0, 0.5583]], "relaxed_in": "r²SCAN", "starting_structure": "a calculated one from the Alexandria database"}, "ground_state": {"method": "r²SCAN", "program": "our DFT code", "energy_above_hull_meV_per_atom": 94, "magnetic_order": "none"}, "run_times": {"this_property": ["Our DFT code, r²SCAN single point with Bader charges (10 atoms, 432 k-points): 14 s on 16 vCPUs (Intel Xeon)."]}}